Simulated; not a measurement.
{"formula": "In2Se5", "space_group": "C2/c", "property": "spin–orbit splittings at the band edges", "method": {"name": "r²SCAN with spin–orbit coupling", "program": "dft", "known_error": "In our tests on 11 semiconductors with no atom heavier than tellurium, r²SCAN's split-off energies were typically 5% under the measured ones (in Carrier and Wei, arXiv:cond-mat/0403409), while its gaps are usually too narrow, and its spin splittings have had only one test against measurement (Sakano et al., arXiv:1205.3005)."}, "notes": ["The bands, and so the gap, were made self-consistent with spin–orbit coupling, with no atom moved.", "The crystal has an inversion, which with time reversal keeps every level twofold, so no band's spins are split.", "Coordinates of k are in the reciprocal axes of the conventional cell.", "The remaining notes are on the crystal's structure and ground state.", "The gap in r²SCAN+rVV10 is typically 20 to 30% too narrow, by our tests."], "caution": "The crystal's structure or ground state is in some doubt; see the notes after the results.", "structure": {"cell": {"a": 15.503, "b": 4.089, "c": 37.131, "beta": 98.78}, "sites": [["In", "8f", 0.0099, 0.1161, 0.4451], ["In", "8f", 0.1338, 0.3857, 0.6152], ["In", "8f", 0.2013, 0.2736, 0.7826], ["Se", "4e", 0, 0.2724, 0.25], ["Se", "8f", 0.0355, 0.1105, 0.1275], ["Se", "8f", 0.0514, 0.3756, 0.7999], ["Se", "8f", 0.0884, 0.3893, 0.5416], ["Se", "8f", 0.1719, 0.0258, 0.4675], ["Se", "8f", 0.1878, 0.3314, 0.9182], ["Se", "8f", 0.1898, 0.2787, 0.7083], ["Se", "8f", 0.2018, 0.025, 0.3679]], "relaxed_in": "r²SCAN+rVV10", "starting_structure": "a guess, made by putting other elements into another crystal's structure, and relaxing or resizing it with learned potentials"}, "values": {"r²SCAN_gap_without_the_coupling_eV": 1.38, "r²SCAN_gap_with_the_coupling_eV": 1.37, "valence_top_at": "zone-boundary point k = (1, 0, 0)", "conduction_bottom_at": "Γ", "valence_spin_splitting_meV": 0, "valence_spin_splitting_coefficient_α_eV_Å": 0, "conduction_spin_splitting_meV": 0, "conduction_spin_splitting_coefficient_α_eV_Å": 0}, "ground_state": {"method": "r²SCAN+rVV10", "program": "dft", "energy_above_hull_meV_per_atom": 21, "magnetic_order": "none"}, "notes_on_the_results": {"notes": ["Without the coupling, neither edge is a threefold level that lies clear of the other bands, so no split-off energy is given.", "The remaining notes are on the crystal's structure and ground state.", "The crystal's relaxation moved far from the starting structure."]}, "run_times": {"this_property": ["r²SCAN single point, 2 runs (42 atoms): 18 s (20 k-points) and 35 s (40 k-points) on 16 vCPUs (Intel Xeon).", "r²SCAN single point with band energies, 2 runs (42 atoms, 20 k-points): 58 s (bands at 15 k-points) and 73 s (bands at 30 k-points) on 16 vCPUs (Intel Xeon).", "r²SCAN+SOC single point with band energies (42 atoms, 20 k-points, with a search for the band edges over many further k-points): 3.5 min on 16 vCPUs (Intel Xeon).", "Together these used 1.8 vCPU-hours."]}}